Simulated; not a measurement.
{"formula": "BaPt(AsO4)2", "space_group": "C2/m", "property": "electric field gradients and quadrupole couplings", "method": {"name": "r²SCAN", "program": "dft", "known_error": "In our tests on 74 crystals, 83 quadrupole couplings of various elements lay typically 10% from the measured ones, and within 25% four times in five, though small ones can be far off."}, "notes": ["The gradients are for atoms at rest. Vzz is the tensor's principal value of largest size. A coupling is the size of eQVzz/h, for the isotope's tabulated quadrupole moment Q (Stone, IAEA, INDC(NDS)-0833, 2021). A site's number counts its element's sites in the structure's order.", "Spin–orbit coupling is left out, which can move the gradients at and beside Pt. In our tests it moved some heavy elements' by next to nothing, and Bi's in Bi₂Se₃ by over half.", "The remaining notes are on the crystal's structure and ground state.", "In our tests on compounds of Rh, Ir, Pd, Pt or Au with oxygen or a halogen, the gap in r²SCAN was typically 30 to 50% narrower than HSE06's, which may itself be too wide."], "caution": "Some of these results are doubtful; see the notes after them.", "structure": {"cell": {"a": 8.154, "b": 5.436, "c": 7.888, "beta": 95.17}, "sites": [["Ba", "2a", 0, 0, 0], ["Pt", "2c", 0, 0, 0.5], ["As", "4i", 0.3732, 0, 0.6948], ["O", "4i", 0.2443, 0, 0.5148], ["O", "4i", 0.312, 0, 0.8899], ["O", "8j", 0.0001, 0.2466, 0.3108]], "relaxed_in": "r²SCAN", "starting_structure": "a calculated one, made by putting other elements into a structure from the Materials Project or the Crystallography Open Database and relaxing it with the learned potential PET-OMat"}, "values": {"sites": {"Ba": {"Vzz_1e21_V_per_m2": -16.3, "asymmetry": 0.08, "isotope": "137Ba", "quadrupole_coupling_size_MHz": 93.0, "highest_NQR_line_MHz": 46.5}, "Pt": {"Vzz_1e21_V_per_m2": null}, "As": {"Vzz_1e21_V_per_m2": -7.18, "asymmetry": 0.02, "Vzz_axis": "at 13° to its shortest bond (to O)", "isotope": "75As", "quadrupole_coupling_size_MHz": 54.0, "highest_NQR_line_MHz": 27.0}, "O1": {"Vzz_1e21_V_per_m2": 15.6, "asymmetry": 0.96, "isotope": "17O", "quadrupole_coupling_size_MHz": 9.64, "highest_NQR_line_MHz": 2.57}, "O2": {"Vzz_1e21_V_per_m2": 13.8, "asymmetry": 0.06, "isotope": "17O", "quadrupole_coupling_size_MHz": 8.53, "highest_NQR_line_MHz": 2.56}, "O3": {"Vzz_1e21_V_per_m2": 14.1, "asymmetry": 0.83, "isotope": "17O", "quadrupole_coupling_size_MHz": 8.74, "highest_NQR_line_MHz": 2.38}}}, "ground_state": {"method": "r²SCAN", "program": "dft", "energy_above_hull_meV_per_atom": 21, "magnetic_order": "none"}, "notes_on_the_results": {"notes": ["In 10²¹ V/m², Vzz comes out as −6.31 (asymmetry 0.46) at Pt. That isn't given as a value, since it's what is left of large parts that cancel, on which our codes have disagreed.", "By Löwdin's projections, As's p orbital along the axis of Vzz holds 0.65 electrons, and the two across it 0.67 each on average. These counts move charge from anions to cations, so they compare only between sites with like neighbours, and to about 0.03 electron. In our tests an imbalance of under 0.2 electron followed the gradient poorly.", "Where the asymmetry is near 1, Vzz's sign and axis say little."]}, "run_times": {"this_property": ["r²SCAN single point with electric field gradients (12 atoms, 240 k-points): 15 s on 4 vCPUs (AMD EPYC).", "r²SCAN single point (12 atoms, 240 k-points): 26 s on 4 vCPUs (AMD EPYC).", "Together these used 2.7 vCPU-minutes."]}}